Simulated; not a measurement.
{"formula": "Sr3GeS4", "space_group": "Pmmm", "property": "Bader charges", "method": {"name": "r²SCAN+rVV10, with Bader's analysis of the density", "program": "our DFT code", "known_error": "In our tests on over 100 crystals, our DFT code's and VASP's mean charges of an element differed by 0.01 e in the median, and by about 0.3 e at most, in perchlorates, where our DFT code's match a calculation with all the electrons."}, "notes": ["Sites are numbered by element in the order of the structure's list, and are given only where an element's atoms differ by 0.05 e or more.", "A Bader charge is not an oxidation state: in a salt it's usually smaller, and in an alloy it also counts how the atoms share the space.", "Our own script averages the atoms' charges, and gives any maximum of the density on a bond between two like atoms of a non-metal or metalloid to those atoms.", "The remaining notes are on the crystal's structure and ground state.", "The gap in r²SCAN+rVV10 is typically 20 to 30% too narrow, by our tests."], "caution": "The crystal's structure or ground state is in some doubt; see the notes after the results.", "values": {"mean_charges_e": {"Sr": 1.51, "Ge": 0.88, "S": -1.35}, "charges_of_unlike_sites_e": {"S1": -1.51, "S2": -1.29, "S3": -1.3}, "mean_basin_volumes_Å3": {"Sr": 18.4, "Ge": 19.8, "S": 32.4}}, "structure": {"cell": {"a": 4.161, "b": 5.894, "c": 8.33}, "sites": [["Sr", "1a", 0, 0, 0], ["Sr", "2t", 0.5, 0.5, 0.2558], ["Ge", "1c", 0, 0, 0.5], ["S", "1e", 0, 0.5, 0], ["S", "1g", 0, 0.5, 0.5], ["S", "2s", 0.5, 0, 0.2657]], "relaxed_in": "r²SCAN+rVV10", "starting_structure": "a guess, made by putting other elements into another crystal's structure, and relaxing or resizing it with learned potentials"}, "ground_state": {"method": "r²SCAN+rVV10", "program": "our DFT code", "energy_above_hull_meV_per_atom": 120, "magnetic_order": "none"}, "notes_on_the_results": {"notes": ["The remaining notes are on the crystal's structure and ground state.", "Another structure of this formula, one from Alexandria in space group Pmn2_1, lies 63 meV per atom below the crystal."]}, "run_times": {"this_property": ["Our DFT code, r²SCAN+rVV10 single point with Bader charges (8 atoms, 200 k-points): 15 s on 4 vCPUs (AMD EPYC)."]}}